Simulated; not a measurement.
{"formula": "PrSmNBr3", "space_group": "C2/m", "property": "relaxed structure and formation energy", "method": {"name": "r²SCAN+rVV10", "program": "our DFT code"}, "notes": ["A learned potential took the relaxation's first steps, and DFT finished it. No distortion of lower symmetry was looked for, except any that an order of spins or orbitals brings, so the crystal may be unstable against one.", "The hull is built from a list of measured and predicted phases of these elements, in the same method. Most of those were relaxed by a learned potential and then loosely by DFT, which in a few left the potential's cell as it was.", "A label such as Br1 counts that element's sites, in the structure's order.", "Our list of phases has no other structure of this formula, so none was compared.", "Pr and Sm are calculated as trivalent, with their 4f electrons held in the core, so those moments and levels are left out. Their PAW files are pslibrary's, regenerated with an added f projector that was set by agreement with VASP.", "Holding 4f in the core leaves false steps in formation energy from one lanthanide to the next. The energy above the hull mostly cancels these steps. A frozen 4f shell overstates the lanthanides' contraction. In our r²SCAN tests against measured cells, insulators' volumes were typically 2% too large with Pr or Nd and 1 to 2% too small with Dy to Tm, against 0.5% too large with Y, La or Lu. Sm's empty 4f level may really lie below the conduction band, and narrow the gap.", "The gap of a halide in r²SCAN+rVV10 is typically 25 to 35% too narrow, by our tests."], "values": {"formation_energy_eV_per_atom": -2.095, "energy_above_hull_meV_per_atom": 10, "band_gap_eV": 1.94, "gap_is_direct": false, "least_direct_gap_eV": 2.53, "density_g_per_cm3": 5.52, "volume_Å3_per_atom": 27.32, "magnetic_order_without_4f_moments": "none", "dimensions_of_bonding": 3, "is_polar": false, "nearest_neighbours_Å": {"Sm–N": 2.29, "Pr–N": 2.44, "Sm–Br": 2.95, "Pr–Br": 3.02}, "neighbours": {"Pr": "2 N at 2.44 Å (112° apart) and 5 Br (2 at 3.02, 1 at 3.06 and 2 at 3.11 Å)", "Sm": "2 N at 2.29 and 2.31 Å (82° apart), 5 Br (2 at 2.95, 2 at 2.97 and 1 at 3.59 Å) and 1 Sm at 3.45 Å", "N": "2 Sm at 2.29 and 2.31 Å and 2 Pr at 2.44 Å", "Br1": "2 Sm at 2.95 Å and 1 Pr at 3.02 Å", "Br2": "3 Sm (2 at 2.97 and 1 at 3.59 Å) and 1 Pr at 3.02 Å", "Br3": "3 Pr (1 at 3.06 and 2 at 3.11 Å)"}, "shortest_distances_of_other_pairs_Å": {"Pr–Sm": 3.89}, "lowest_mixture_of_other_formulas": [{"formula": "Pr2NBr3", "space_group": "P-1", "share_of_atoms": 0.5, "formation_energy_eV_per_atom": -2.083, "structure_is_by_analogy": true}, {"formula": "Sm2NBr3", "space_group": "P-1", "share_of_atoms": 0.5, "formation_energy_eV_per_atom": -2.127, "structure_is_by_analogy": true}], "energy_above_that_mixture_meV_per_atom": 10}, "structure": {"cell": {"a": 16.753, "b": 4.029, "c": 11.154, "beta": 119.45}, "sites": [["Pr", "4i", 0.135, 0, 0.2884], ["Sm", "4i", 0.4156, 0, 0.0462], ["N", "4i", 0.4279, 0, 0.8493], ["Br", "4i", 0.0543, 0, 0.7422], ["Br", "4i", 0.2275, 0, 0.1146], ["Br", "4i", 0.342, 0, 0.4837]], "relaxed_in": "r²SCAN+rVV10", "before_relaxation": {"source": "a calculated one from the Open Quantum Materials Database", "space_group": "C2/m", "cell": {"a": 18.327, "b": 4.047, "c": 11.768, "beta": 123.48}, "sites": [["Pr", "4i", 0.1366, 0, 0.2863], ["Sm", "4i", 0.4235, 0, 0.0417], ["N", "4i", 0.4268, 0, 0.8489], ["Br", "4i", 0.0418, 0, 0.7504], ["Br", "4i", 0.2161, 0, 0.1152], ["Br", "4i", 0.3346, 0, 0.4886]]}}, "notes_on_the_results": {"notes": ["Through its 2 N and 5 Br, Pr shares edges with 4 Pr and 4 Sm, and a corner with 1 Sm. Through its 2 N and 5 Br, Sm shares edges with 4 Pr and 5 Sm, and a corner with 1 Pr.", "The crystal's strongest bonds, judged by their lengths, formed layers before its relaxation, and now form a three-dimensional network. A bond that joins them, Sm–Br, has shortened from 4.34 to 3.59 Å.", "The formation energy is relative to double hcp Pr, rhombohedral Sm, N₂ molecules and solid Br₂.", "No moments survive from a start with parallel spins.", "The band gap is indirect, from the zone-boundary point k = (0.5, 0.5, 0) to the zone-boundary point k = (1, 0, 0). The least direct gap lies at Γ. Here k is in the reciprocal axes of the conventional cell."], "on_the_method": {"known_error": "On compounds with a large volume per atom in our tests, it missed measured formation enthalpies by 0.06 eV per atom and volumes by 1.7% on average. Its competing phases and elements may have used any of our builds. Put on one zero, their energies agreed within 0.13 meV per atom in nine of ten, but about one magnetic run in fifty ended in another state."}}, "run_times": {"relaxation_and_ground_state": ["The learned potential PET-OMat, first guess at the structure, which DFT may not use (12 atoms): 8 s on 4 vCPUs (AMD EPYC).", "Our DFT code, r²SCAN+rVV10 single point (12 atoms, 24 k-points, spin-polarised): 19 s on 4 vCPUs (Intel Xeon).", "Our DFT code, r²SCAN+rVV10 single point (12 atoms, 135 k-points): 6 s on 16 vCPUs (Intel Xeon).", "Our DFT code, r²SCAN+rVV10 relaxation, 2 runs (12 atoms): 8 s (36 k-points, 4 steps) and 12 s (24 k-points, 8 steps) on 16 vCPUs (Intel Xeon).", "Our DFT code, r²SCAN+rVV10 single point with band energies (12 atoms, 36 k-points, bands at 87 k-points): 11 s on 16 vCPUs (Intel Xeon).", "Our DFT code, r²SCAN+rVV10 single point with band energies (12 atoms, 36 k-points, bands at 25 k-points): 30 s on 4 vCPUs (AMD EPYC).", "Together these used 14 vCPU-minutes."]}}